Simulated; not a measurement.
{"material": "amorphous SiO₂/largely crystalline HfO₂ with an oxide layer of 50% Ce and 50% Zr", "family": "dipole layers between amorphous silica and largely crystalline hafnia", "design": {"dopant": "Ce", "codopant": "Zr", "share": 50}, "added_cations_1e14_per_cm2": {"Ce": 3.63, "Zr": 3.63}, "method": "Learned potentials made this structure. NEP89 quenched the two films, and PET-MAD relaxed them, and then, with every mass set to 25 u, melted the middle of the stack at 5000 K, held it at 3200 K for 4.5 ps, cooled it to 1400 K in 9 ps and then to 100 K, and relaxed it. r²SCAN at 500 eV (PAW, Γ point, dipole correction) then relaxed it for up to 12 steps, towards 0.12 eV/Å. Atoms tagged 0 stayed where the potentials put them, and those tagged 2 moved as one body. The undoped stacks' and crystalline oxides' values were calculated beforehand in the DFT code, with the same PAW files. A threshold shift is the vacuum step of a blank, which is the same stack with a layer of HfO₂, less this stack's.", "check_against_measurements": "This method missed its check: for six elements, differences between mean shifts were 0.32 V off, where 0.25 was allowed and predicting no change gives 0.44. That supports a large change's direction, and not its size. The other quantities are unchecked. No measured shift was compared for Ce. No measured shift was compared for Zr.", "limits": "There is no silicon channel, gate metal or fixed charge, and the layer was put at the interface by hand. The potentials have no explicit long-range electrostatics. PET-MAD's energies favour large dipoles more than r²SCAN's do, so it probably exaggerates differences between layers. The slab's free faces can set its gap. The melt's height is fixed by an assumed volume for each oxide, which the added thickness mostly repeats.", "note": "This is one small glass. Its step scatters from glass to glass by 0.6 to 1.2 V, depending on the layer, so only the mean of many is a prediction. A state's shares are as the DFT code divides it among the atoms, and another division would give other shares.", "zero_of_the_shifts": "The blank only adds HfO₂ to HfO₂, which should shift nothing, yet its vacuum step lies 0.26 ± 0.05 V from that of the stack with no layer, for an unknown cause. So the zero of these shifts is unsure by about that much, and those from the blank were mostly more negative than the measured ones.", "threshold_shift_of_all_cells_V": {"mean": -0.404, "standard_error": 0.06, "cells": 124, "mean_from_the_stack_with_no_layer": -0.144}, "r2SCAN": {"vacuum_step_hafnia_less_silica_eV": -1.435, "slab_gap_eV": 1.594, "highest_filled_state_shares": {"Si": 0.0, "O": 0.95, "Hf": 0.05, "Zr": 0.0, "Ce": 0.0}, "lowest_empty_state_shares": {"Si": 0.0, "O": 0.04, "Hf": 0.0, "Zr": 0.0, "Ce": 0.96}, "threshold_shift_V": -0.498, "largest_force_left_eV_per_angstrom": 0.108, "dopants": {"Ce": {"effective_coordination_number": 4.91, "oxygen_bond_angstrom": 2.214, "share_of_its_oxygens_on_Si": 0.29, "share_of_its_oxygens_on_Hf": 0.52}, "Zr": {"effective_coordination_number": 5.15, "oxygen_bond_angstrom": 2.055, "share_of_its_oxygens_on_Si": 0.43, "share_of_its_oxygens_on_Hf": 0.43}}, "Si_O_Si_bridges": 42, "oxygens_on_one_Si": 13, "O_O_bonds": 0}, "structure_from_the_learned_potentials": {"cell_angstrom": [10.5, 10.5, 29.0], "elements": "Si O O O O Si Si O O O Si O Si O O Si Si O Si Si O O O O O O O Si O O Si O O O O O O O Si O Si Si O O Si O Si O O O O Si O O O O Si O O O Si O O Si O O Si O O Si Si Si O Hf Hf O O O O O O O O Hf O Hf O O O O O Hf O Hf O Hf O O O O O Hf Hf O O Hf Hf O O O O O Hf Hf O O O O Hf Hf O O O O Hf Hf O O O O Hf Hf O O Hf Hf O Hf Hf O O O Hf O O O O O O O O Zr O O Ce O Zr O O O Ce Zr Ce Ce O O O Zr", "tags": "000001011011011100101010101100101100001101100101011011011110000110100100221222121111112221212121122121112212111222111122122112111222222112212211111111111111111111111111", "positions_angstrom": [[2.89, 8.423, 5.6], [7.888, 6.806, 5.949], [8.286, 2.009, 6.927], [9.665, 8.575, 5.452], [4.387, 8.602, 5.025], [6.524, 1.193, 16.133], [6.776, 9.222, 8.482], [4.395, 3.904, 9.298], [6.674, 4.845, 12.816], [8.072, 8.752, 7.618], [7.2, 0.578, 13.902], [10.412, 5.931, 10.348], [1.938, 3.24, 6.668], [7.008, 0.094, 9.253], [6.318, 9.839, 11.467], [9.202, 5.091, 9.645], [1.843, 8.073, 8.142], [3.144, 2.26, 6.188], [1.192, 1.154, 15.373], [1.388, 6.0, 6.142], [5.909, 2.04, 10.377], [4.971, 0.527, 5.435], [2.183, 10.309, 15.542], [1.742, 9.541, 5.243], [9.561, 3.511, 9.639], [8.966, 5.626, 8.137], [7.855, 5.37, 10.515], [7.52, 5.964, 11.988], [0.643, 9.047, 7.6], [0.4, 2.81, 6.363], [9.832, 1.911, 9.911], [2.182, 4.626, 5.905], [8.834, 6.635, 12.62], [6.414, 7.217, 12.004], [7.006, 9.18, 5.19], [5.868, 2.868, 5.88], [1.496, 6.551, 7.674], [10.315, 5.756, 5.845], [2.649, 8.539, 11.165], [6.309, 8.068, 9.521], [8.16, 8.385, 6.024], [6.984, 0.754, 10.82], [8.19, 9.85, 13.592], [10.125, 0.452, 5.973], [8.85, 5.644, 6.513], [8.53, 1.305, 10.661], [0.329, 9.528, 6.063], [2.091, 8.394, 9.663], [4.987, 1.571, 7.939], [3.446, 3.615, 18.213], [1.836, 7.292, 11.874], [9.874, 1.693, 6.944], [6.797, 1.395, 12.537], [4.22, 8.237, 11.175], [2.157, 7.042, 5.165], [5.191, 2.067, 16.454], [5.817, 8.373, 11.032], [2.35, 5.176, 10.331], [7.601, 1.759, 15.014], [5.635, 9.435, 7.355], [4.702, 1.822, 6.346], [6.578, 3.609, 8.241], [3.113, 8.473, 7.218], [1.215, 5.833, 11.295], [7.21, 0.97, 17.603], [1.97, 3.516, 8.252], [2.802, 3.791, 9.639], [10.328, 1.296, 8.429], [8.047, 4.34, 6.049], [5.466, 2.723, 8.968], [7.188, 3.207, 6.771], [5.518, 9.542, 5.742], [3.444, 2.102, 22.147], [10.443, 0.631, 23.54], [5.211, 7.434, 18.562], [6.939, 2.101, 22.152], [5.188, 4.588, 23.917], [5.194, 7.03, 23.968], [3.461, 7.686, 14.323], [5.195, 9.838, 23.913], [5.138, 8.739, 20.284], [1.267, 1.803, 13.911], [8.756, 8.77, 20.241], [3.524, 8.804, 16.033], [5.348, 0.775, 19.838], [1.743, 7.42, 18.658], [10.44, 4.629, 21.96], [10.438, 7.352, 22.155], [10.448, 9.88, 21.956], [8.699, 3.451, 20.323], [1.696, 9.835, 23.911], [0.295, 9.101, 16.15], [3.44, 4.63, 21.962], [3.459, 10.175, 19.828], [10.441, 2.104, 22.154], [6.917, 4.862, 19.828], [1.669, 0.743, 20.127], [3.441, 7.35, 22.157], [8.689, 4.589, 23.916], [4.987, 4.809, 15.983], [6.945, 7.348, 22.149], [10.427, 4.911, 19.829], [6.954, 10.044, 19.862], [1.888, 7.776, 16.485], [1.695, 1.777, 23.964], [3.444, 0.631, 23.538], [3.448, 4.909, 19.844], [8.687, 7.033, 23.975], [6.942, 3.388, 18.422], [1.684, 5.994, 20.142], [10.412, 1.07, 18.346], [3.447, 9.875, 21.957], [6.942, 5.882, 23.544], [8.69, 3.219, 22.442], [5.111, 3.487, 20.279], [5.087, 7.692, 16.467], [6.83, 6.18, 18.188], [0.053, 6.325, 18.254], [6.94, 0.633, 23.543], [8.691, 8.468, 22.44], [3.38, 1.108, 18.379], [1.689, 4.585, 23.916], [8.695, 9.842, 23.908], [1.74, 8.729, 20.259], [8.721, 2.281, 18.636], [1.69, 8.466, 22.44], [6.052, 10.488, 15.049], [5.212, 6.001, 20.1], [1.703, 3.487, 20.257], [5.189, 1.782, 23.97], [5.19, 3.221, 22.442], [5.194, 8.467, 22.441], [1.685, 7.027, 23.97], [6.942, 9.878, 21.959], [10.436, 5.881, 23.545], [5.079, 2.336, 18.531], [10.332, 3.556, 18.338], [1.692, 3.219, 22.44], [3.438, 5.88, 23.547], [3.439, 6.354, 18.369], [8.689, 1.781, 23.969], [6.942, 4.626, 21.961], [10.434, 10.164, 19.845], [6.831, 8.789, 18.344], [1.986, 5.121, 15.467], [7.339, 6.813, 14.878], [0.531, 1.678, 10.949], [10.277, 0.448, 15.658], [8.66, 5.953, 19.99], [3.494, 8.927, 18.19], [0.268, 7.922, 14.38], [1.769, 6.51, 14.14], [8.974, 8.359, 16.187], [2.952, 2.709, 10.848], [3.407, 3.591, 15.514], [1.057, 5.172, 12.741], [8.697, 7.987, 14.116], [1.7, 2.256, 16.442], [3.859, 2.088, 13.326], [8.572, 0.785, 19.991], [5.074, 3.326, 12.318], [2.062, 1.405, 12.15], [5.402, 6.292, 14.596], [8.618, 7.431, 18.265], [2.354, 9.954, 11.842], [3.991, 4.823, 13.514], [0.191, 8.94, 18.195], [1.63, 2.223, 18.611]]}, "structure_after_r2SCAN": {"cell_angstrom": [10.5, 10.5, 29.0], "elements": "Si O O O O Si Si O O O Si O Si O O Si Si O Si Si O O O O O O O Si O O Si O O O O O O O Si O Si Si O O Si O Si O O O O Si O O O O Si O O O Si O O Si O O Si O O Si Si Si O Hf Hf O O O O O O O O Hf O Hf O O O O O Hf O Hf O Hf O O O O O Hf Hf O O Hf Hf O O O O O Hf Hf O O O O Hf Hf O O O O Hf Hf O O O O Hf Hf O O Hf Hf O Hf Hf O O O Hf O O O O O O O O Zr O O Ce O Zr O O O Ce Zr Ce Ce O O O Zr", "tags": "000001011011011100101010101100101100001101100101011011011110000110100100221222121111112221212121122121112212111222111122122112111222222112212211111111111111111111111111", "positions_angstrom": [[2.89, 8.423, 5.6], [7.888, 6.806, 5.949], [8.286, 2.009, 6.927], [9.665, 8.575, 5.452], [4.387, 8.602, 5.025], [6.316, 0.96, 16.058], [6.776, 9.222, 8.482], [4.386, 3.887, 9.322], [6.508, 4.79, 12.716], [8.072, 8.752, 7.618], [7.112, 0.462, 13.848], [10.375, 5.904, 10.338], [1.938, 3.24, 6.668], [7.015, 0.084, 9.256], [6.18, 9.841, 11.428], [9.173, 5.063, 9.633], [1.843, 8.073, 8.142], [3.144, 2.26, 6.188], [1.023, 0.943, 15.3], [1.388, 6.0, 6.142], [5.897, 2.027, 10.364], [4.971, 0.527, 5.435], [2.004, 10.104, 15.514], [1.742, 9.541, 5.243], [9.533, 3.485, 9.634], [8.966, 5.626, 8.137], [7.808, 5.334, 10.478], [7.466, 5.876, 11.965], [0.643, 9.047, 7.6], [0.4, 2.81, 6.363], [9.799, 1.886, 9.906], [2.182, 4.626, 5.905], [8.794, 6.391, 12.692], [6.505, 7.244, 11.991], [7.006, 9.18, 5.19], [5.868, 2.868, 5.88], [1.496, 6.551, 7.674], [10.315, 5.756, 5.845], [2.637, 8.416, 11.184], [6.278, 8.058, 9.501], [8.16, 8.385, 6.024], [6.951, 0.733, 10.814], [8.109, 9.754, 13.502], [10.125, 0.452, 5.973], [8.85, 5.644, 6.513], [8.504, 1.287, 10.677], [0.329, 9.528, 6.063], [2.106, 8.342, 9.669], [4.987, 1.571, 7.939], [3.251, 3.309, 18.128], [1.774, 7.198, 11.876], [9.874, 1.693, 6.944], [6.748, 1.35, 12.518], [4.206, 8.064, 11.216], [2.157, 7.042, 5.165], [4.957, 1.79, 16.367], [5.788, 8.333, 11.015], [2.32, 5.091, 10.37], [7.438, 1.602, 15.03], [5.635, 9.435, 7.355], [4.702, 1.822, 6.346], [6.578, 3.609, 8.241], [3.113, 8.473, 7.218], [1.159, 5.749, 11.296], [6.937, 0.667, 17.541], [1.97, 3.516, 8.252], [2.792, 3.736, 9.645], [10.328, 1.296, 8.429], [8.047, 4.34, 6.049], [5.464, 2.726, 8.962], [7.188, 3.207, 6.771], [5.518, 9.542, 5.742], [3.231, 1.782, 22.063], [10.23, 0.312, 23.456], [5.004, 7.122, 18.5], [6.726, 1.782, 22.068], [4.975, 4.27, 23.833], [4.981, 6.711, 23.884], [3.291, 7.502, 14.282], [4.982, 9.519, 23.829], [4.928, 8.423, 20.203], [1.186, 1.636, 13.866], [8.545, 8.456, 20.146], [3.318, 8.587, 16.008], [5.136, 0.458, 19.776], [1.53, 7.109, 18.58], [10.227, 4.31, 21.876], [10.225, 7.033, 22.071], [10.235, 9.561, 21.872], [8.491, 3.139, 20.236], [1.483, 9.516, 23.827], [0.096, 8.917, 16.116], [3.228, 4.311, 21.878], [3.243, 9.869, 19.762], [10.228, 1.785, 22.07], [6.708, 4.554, 19.744], [1.456, 0.438, 20.048], [3.228, 7.031, 22.074], [8.476, 4.27, 23.832], [4.855, 4.522, 15.889], [6.732, 7.029, 22.065], [10.216, 4.605, 19.744], [6.741, 9.73, 19.789], [1.675, 7.538, 16.39], [1.482, 1.458, 23.88], [3.231, 0.312, 23.454], [3.235, 4.598, 19.76], [8.474, 6.714, 23.891], [6.736, 3.08, 18.338], [1.474, 5.69, 20.059], [10.206, 0.748, 18.254], [3.234, 9.556, 21.873], [6.729, 5.563, 23.46], [8.477, 2.9, 22.358], [4.899, 3.168, 20.191], [4.868, 7.438, 16.413], [6.615, 5.875, 18.116], [-0.156, 6.014, 18.168], [6.727, 0.314, 23.459], [8.478, 8.15, 22.356], [3.178, 0.792, 18.298], [1.476, 4.266, 23.832], [8.482, 9.522, 23.824], [1.535, 8.414, 20.184], [8.515, 1.978, 18.555], [1.478, 8.147, 22.356], [5.925, 10.303, 14.903], [4.998, 5.688, 20.029], [1.497, 3.181, 20.171], [4.976, 1.463, 23.886], [4.977, 2.902, 22.358], [4.981, 8.148, 22.357], [1.472, 6.708, 23.886], [6.729, 9.559, 21.875], [10.224, 5.562, 23.462], [4.878, 2.01, 18.47], [10.118, 3.245, 18.259], [1.479, 2.9, 22.356], [3.225, 5.561, 23.463], [3.23, 6.047, 18.285], [8.476, 1.462, 23.885], [6.729, 4.307, 21.877], [10.22, 9.859, 19.772], [6.626, 8.477, 18.267], [1.86, 4.936, 15.438], [7.133, 6.716, 14.812], [0.498, 1.623, 10.937], [10.097, 0.249, 15.534], [8.45, 5.646, 19.897], [3.27, 8.624, 18.13], [0.082, 7.789, 14.337], [1.581, 6.371, 14.161], [8.784, 8.174, 16.125], [2.942, 2.598, 10.807], [3.227, 3.357, 15.485], [0.954, 5.059, 12.721], [8.515, 7.86, 14.052], [1.501, 2.032, 16.395], [3.786, 1.91, 13.282], [8.355, 0.477, 19.896], [4.972, 3.205, 12.289], [2.023, 1.28, 12.11], [5.222, 6.103, 14.564], [8.41, 7.135, 18.175], [2.354, 9.84, 11.852], [3.863, 4.616, 13.455], [-0.012, 8.63, 18.137], [1.426, 1.914, 18.538]]}, "run_times": ["melt and quench of 2 cells with the learned potential PET-MAD, 64 runs (168 atoms): 3,961 to 6,236 s each on 4 vCPUs (AMD EPYC, Intel Xeon).", "r²SCAN relaxation, 126 runs (168 atoms): 419 to 7,261 s each on 16 vCPUs (AMD EPYC, Intel Xeon).", "HSE06 single point, 4 runs (168 atoms): 572 to 2,660 s each on 16 vCPUs (AMD EPYC, Intel Xeon).", "r²SCAN relaxation, with no result as it passed its time limit: 21,604 s on 16 vCPUs (AMD EPYC)."]}